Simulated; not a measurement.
{"formula": "MgSO4", "space_group": "I-4", "property": "orbital make-up of the electronic states", "method": {"name": "r²SCAN, with Löwdin's projections of the states", "program": "our DFT code", "known_error": "In our tests on 61 crystals, our DFT code and VASP agreed within 0.05 eV on a centre and 1 point on a share nine times in ten, but another choice of orbitals often changes a share by 10 to 60% of itself, and typically moves a centre by 0.1 eV, or by 0.3 for an early metal's d and 0.7 for a metal's p."}, "notes": ["Our DFT code projects the states on free atoms' orbitals, made orthogonal by Löwdin's method, and our own script averages over energy, so counts and shares are approximate.", "A shell's centre is the mean energy of the middle 80% of its filled states, over all its element's atoms, and its marks are the means around their 10% and 90% points. Its count includes its share of the bonds, so a formally empty shell has one too.", "What a shell has below the lowest energy that is counted, as in the 2s bands of N, O and F, is left out, so its count can be short.", "Energies are from the valence-band top, and states are counted down to −12 eV. A shell may have gaps between its marks, so its centre is a mean and needn't be a level. Weight in a distant band can pull a mark far out, and the centre too.", "The shares of the highest filled and the lowest empty state are means over any states that are degenerate with them. Those within 0.3 eV can differ, since a flatter band nearby can outweigh that state.", "The remaining notes are on the crystal's structure and ground state.", "The gap in r²SCAN is typically 20 to 30% too narrow, by our tests."], "caution": "Some of these results are doubtful; see the notes after them.", "structure": {"cell": {"a": 5.188, "c": 7.592}, "sites": [["Mg", "2a", 0, 0, 0], ["S", "2c", 0, 0.5, 0.25], ["O", "8g", 0.1072, 0.2931, 0.1392]], "relaxed_in": "r²SCAN", "starting_structure": "a calculated one from the Open Quantum Materials Database"}, "values": {"filled_shells": {"S 3p": {"electrons_per_atom": 1.2, "centre_eV": -5.82, "lower_mark_eV": -6.4, "upper_mark_eV": -3.1}, "O 2p": {"electrons_per_atom": 5.0, "centre_eV": -2.46, "lower_mark_eV": -6.5, "upper_mark_eV": -0.1}}, "shares_within_0.3_eV_of_the_valence_band_top_percent": {"O 2p": 99, "the rest": 1}, "shares_within_0.3_eV_of_the_conduction_band_bottom_percent": {"O 2p": 2, "the rest": 97}, "shares_of_the_highest_filled_state_percent": {"O 2p": 99, "the rest": 1}, "shares_of_the_lowest_empty_state_percent": {"O 2p": 2, "the rest": 98}}, "ground_state": {"method": "r²SCAN", "program": "our DFT code", "energy_above_hull_meV_per_atom": 63, "magnetic_order": "none"}, "notes_on_the_results": {"notes": ["The rest of the states lies in shells that aren't named, such as most elements' outer s, or in no orbital, as between the atoms. At the conduction-band bottom it is so large that the named shells are a poor description. Most metals' empty p shells aren't projected on, so their neighbours' counts and shares take in part of that weight.", "The remaining notes are on the crystal's structure and ground state.", "The crystal lies 63 meV per atom above another structure of this formula, a measured one (COD 2300128) in space group Cmcm."]}, "run_times": {"this_property": ["Our DFT code, r²SCAN single point with density of states (6 atoms, 7×7×7 k-mesh, 15×15×15 k-mesh for the density of states): 11 s on 16 vCPUs (Intel Xeon)."]}}